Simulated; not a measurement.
{"formula": "Al11S16", "space_group": "P-4m2", "property": "relaxed structure and formation energy", "method": {"name": "r²SCAN", "program": "dft", "known_error": "On compounds other than oxides and halides in our tests, it missed measured formation enthalpies by 0.06 eV per atom and volumes by 1.6% on average. Its competing phases and elements may have used any of our builds. Put on one zero, their energies agreed within 0.13 meV per atom in nine of ten, but about one magnetic run in fifty ended in another state."}, "notes": ["A learned potential took the relaxation's first steps, and DFT finished it. No distortion of lower symmetry was looked for, except any that an order of spins or orbitals brings, so the crystal may be unstable against one.", "The hull is built from a list of measured and predicted phases of these elements, in the same method. Most of those were relaxed by a learned potential and then loosely by DFT, which in a few left the potential's cell as it was.", "The states at the Fermi level are averaged over about 0.1 eV.", "A label such as Al1 counts that element's sites, in the structure's order.", "The formation energy is relative to fcc Al and orthorhombic S₈.", "Our list of phases has no other structure of this formula, so none was compared."], "values": {"formation_energy_eV_per_atom": -1.198, "energy_above_hull_meV_per_atom": 30, "cohesive_energy_eV_per_atom": 4.41, "band_gap_eV": 0.0, "states_at_fermi_level_per_eV_per_atom": 0.11, "unenhanced_sommerfeld_coefficient_mJ_per_K2_per_mol_of_atoms": 0.26, "density_g_per_cm3": 2.72, "volume_Å3_per_atom": 18.33, "magnetic_order": "none", "dimensions_of_bonding": 3, "is_polar": false, "nearest_neighbours_Å": {"Al–S": 2.25}, "neighbours": {"Al1": "4 S at 2.25 Å [AlS₄ tetrahedron]", "Al2": "4 S (2 at 2.28 and 2 at 2.31 Å) [AlS₄ tetrahedron, angles 106 to 112°]", "Al3 and Al4": "6 S at 2.31 to 2.51 Å [AlS₆ octahedron, angles 81 to 97°]", "S1 and S4": "4 Al at 2.28 to 2.51 Å", "S2": "4 Al (1 at 2.25, 2 at 2.43 and 1 at 2.46 Å)", "S3": "3 Al (1 at 2.31 and 2 at 2.33 Å)"}, "shortest_distances_of_other_pairs_Å": {"Al–Al": 3.22}, "lowest_mixture_of_other_formulas": [{"formula": "Al2S3", "space_group": "I4_1/amd", "share_of_atoms": 0.988, "formation_energy_eV_per_atom": -1.244, "structure_is_from": "the Materials Project"}, {"formula": "Al", "share_of_atoms": 0.012}], "energy_above_that_mixture_meV_per_atom": 30}, "structure": {"cell": {"a": 7.042, "c": 9.979}, "sites": [["Al", "1a", 0, 0, 0], ["Al", "2g", 0, 0.5, 0.2547], ["Al", "4j", 0.2715, 0, 0.3753], ["Al", "4k", 0.2506, 0.5, 0.8644], ["S", "4j", 0.2314, 0, 0.6182], ["S", "4j", 0.2625, 0, 0.1291], ["S", "4k", 0.2398, 0.5, 0.6334], ["S", "4k", 0.2626, 0.5, 0.1156]], "relaxed_in": "r²SCAN", "before_relaxation": {"source": "a guess, made by putting other elements into another crystal's structure, and relaxing or resizing it with learned potentials", "space_group": "P-4m2", "cell": {"a": 7.037, "c": 9.975}, "sites": [["Al", "1a", 0, 0, 0], ["Al", "2g", 0, 0.5, 0.2556], ["Al", "4j", 0.2716, 0, 0.3749], ["Al", "4k", 0.2506, 0.5, 0.8647], ["S", "4j", 0.231, 0, 0.6181], ["S", "4j", 0.2629, 0, 0.1295], ["S", "4k", 0.2402, 0.5, 0.6336], ["S", "4k", 0.2622, 0.5, 0.1149]]}}, "notes_on_the_results": {"notes": ["Through their 4 S, Al1 and Al2 each share corners with 12 Al (Al–S–Al 117 to 126°). Through its 6 S, Al3 shares edges with 6 Al, and corners with 4 Al (Al–S–Al 117 to 126°). Through its 6 S, Al4 shares edges with 6 Al, and corners with 5 Al (Al–S–Al 120 to 125°).", "The relaxed crystal is itself among the listed phases, one built by analogy with a form of In₁₁S₁₆.", "No moments survive from a start with parallel spins.", "Its Fermi level lies about 0.6 eV above a gap of about 2.1 eV, with 1 electron between them for every 27 atoms."]}, "run_times": {"relaxation_and_ground_state": ["The learned potential PET-MAD, first guess at the structure, which DFT may not use (27 atoms): 16 s on 4 vCPUs (AMD EPYC).", "r²SCAN single point, 2 runs (27 atoms): 17 s (64 k-points, light settings) and 37 s (36 k-points, spin-polarised) on 4 vCPUs (AMD EPYC).", "r²SCAN single point, 3 runs (27 atoms): from 12 s (64 k-points, spin-polarised, light settings) to 29 s (245 k-points, spin-polarised) on 16 vCPUs (AMD EPYC), summing to 54 s.", "r²SCAN relaxation (27 atoms, 96 k-points, 5 steps): 16 s on 16 vCPUs (AMD EPYC).", "r²SCAN single point with band energies (27 atoms, 96 k-points, bands at 78 k-points): 21 s on 16 vCPUs (AMD EPYC).", "Together these used 29 vCPU-minutes."]}}